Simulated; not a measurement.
{"formula": "Rb3NdAc2Te6", "space_group": "C2/m", "property": "refractive index and optical absorption", "method": {"name": "r²SCAN+rVV10 by independent particles, moved to HSE06's gap, without excitons, local fields, phonons or spin–orbit coupling", "program": "our DFT code", "known_error": "We have no test with 4f electrons held in the core, and in our tests on 54 other crystals with direct gaps over 1.2 eV, it missed the refractive index measured below the gap by 3% on average."}, "notes": ["If p, d or f levels of Te form a band edge, spin–orbit coupling mixes them, which can brighten a weak or forbidden transition, though not one that parity forbids, and can shrink the spread between polarisations. The 4f electrons of Nd are held in the core, so every transition from or to them is missing, and the real crystal can absorb light below these onsets.", "Spin–orbit coupling, which is left out, may lower the onsets.", "The onsets share the error of HSE06's gap. In our tests on six semiconductors with 4f electrons in the core, HSE06's gap was narrower than the measured one, mostly an edge of absorption, by 0.35 eV on average and by up to 0.6.", "Coordinates of k are in the reciprocal axes of the conventional cell.", "The remaining notes are on the crystal's structure and ground state.", "Nd is calculated as trivalent, with its 4f electrons held in the core, so their moment and levels are left out. Its PAW file is pslibrary's, regenerated with an added f projector that was set by agreement with VASP.", "The ground state leaves out spin–orbit coupling, which may narrow its gap.", "The gap in r²SCAN+rVV10 is typically 20 to 30% too narrow, by our tests."], "structure": {"cell": {"a": 8.261, "b": 14.31, "c": 8.882, "beta": 108.08}, "sites": [["Rb", "2a", 0, 0, 0], ["Rb", "4g", 0, 0.3307, 0], ["Nd", "2d", 0, 0.5, 0.5], ["Ac", "4h", 0, 0.1663, 0.5], ["Te", "4i", 0.2495, 0, 0.7144], ["Te", "8j", 0.2322, 0.3388, 0.7134]], "relaxed_in": "r²SCAN+rVV10", "starting_structure": "a calculated one from the Alexandria database"}, "values": {"refractive_index_at_long_wavelengths": 2.37, "electronic_permittivity": 5.6, "refractive_index_at_589_nm": 2.6, "refractive_index_at_589_nm_by_polarisation": {"perpendicular to the ab plane": 2.46, "along b": 2.67, "along a": 2.67}, "birefringence_at_long_wavelengths": 0.126, "birefringence_at_589_nm": 0.208, "abbe_number": null, "onset_of_direct_absorption_at_1_per_μm_eV": 2.81, "onset_above_band_gap_eV": 0.47, "onset_of_direct_absorption_at_10_per_μm_eV": 2.94, "direct_absorption_at_589_nm_per_μm": 0, "efficiency_of_an_ideal_solar_cell_0.5_μm_thick_by_direct_absorption_percent": 5.8}, "ground_state": {"method": "r²SCAN+rVV10", "program": "our DFT code", "energy_above_hull_meV_per_atom": 4, "magnetic_order_without_4f_moments": "none"}, "notes_on_the_results": {"notes": ["Every transition is moved up by 0.39 eV, which makes the least direct gap 2.68 eV, as in HSE06. The band gap in HSE06 is 2.34 eV, and without phonons nothing is absorbed between the two.", "The transition across r²SCAN+rVV10's least direct gap, at a point near k = (0, 0.91, 0), is forbidden or nearly so: its Kane energy 2|p|²/m is under 0.01 eV. The first transition at that point whose mean Kane energy is 1 eV or more lies 0.17 eV higher.", "Some polarisation reaches 1 per μm at 2.80 eV, and at 2.90 eV all of them do, a spread of 0.10 eV. The first polarisation lies at 3° from a and the last perpendicular to the ab plane, 86° apart.", "Up to 10 eV, the mean ε₂, smoothed by 0.1 eV, has peaks of 8.1 at 3.4 eV and 8.8 at 5.7 eV.", "The mean index rises by 0.2734 from 656 to 486 nm, for an Abbe number of 5.9, which doesn't count, since the crystal absorbs at or near those wavelengths.", "Sunlight (AM1.5G) offers 8.4 mA/cm² above the band gap of 2.34 eV, of which a film 500 nm thick on a mirror, with no reflection at its front, absorbs 3.1 by direct transitions. With only the radiative loss of a perfect absorber with that gap, a film's efficiency would be 5.8%. With so indirect a gap a real film also absorbs with a phonon's help, as silicon does, and could be far more efficient."]}, "run_times": {"this_property": ["Our DFT code, HSE06 single point with band energies (12 atoms, 18 k-points, bands at 6 k-points): 5.8 min on 32 vCPUs (Intel Xeon).", "Our DFT code, r²SCAN+rVV10 single point with independent-particle optics, 2 runs (12 atoms, 36 k-points): 78 s (1 k-point for the optics, 56 empty bands) and 22 min (112 empty bands, k·p interpolation between the k-points) on 4 vCPUs (Intel Xeon).", "Together these used 4.7 vCPU-hours."]}}